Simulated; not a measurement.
{"formula": "ZrTaMn2", "space_group": "P4/mmm", "property": "plasma frequency and Fermi velocity", "method": {"name": "r²SCAN", "program": "The DFT code and BoltzTraP2 26.3.1", "known_error": "In our tests on 28 metals, its plasma frequencies missed the measured ones by 13% in the median and were mostly too high, most of all in the magnets Fe and FeSn, at 1.7 and 2.6 times the measured."}, "notes": ["BoltzTraP2 interpolated the bands from 312 irreducible k-points. The sums over the Fermi surface are at 300 K, without spin–orbit coupling. The plasma frequency is Drude's, unscreened. All electrons are taken to have one mean free path λ, which isn't calculated. Correlations that make electrons heavier are left out.", "These are the figures of the magnetic order that is given, and can change much with that order.", "The remaining notes are on the crystal's structure and ground state.", "r²SCAN can give a metal moments that are too large, or that the real one lacks, and can choose the wrong order."], "caution": "The crystal's structure or ground state is in some doubt; see the notes after the results.", "structure": {"cell": {"a": 3.102, "c": 6.258}, "sites": [["Zr", "1a", 0, 0, 0], ["Ta", "1b", 0, 0, 0.5], ["Mn", "2h", 0.5, 0.5, 0.2643]], "relaxed_in": "r²SCAN", "starting_structure": "a calculated one from the Alexandria database"}, "values": {"plasma_frequency_eV": 5.42, "rms_fermi_velocity_1e5_m_per_s": 5.65, "resistivity_times_mean_free_path_1e-16_ohm_m2": 10.0, "lowest_plasma_frequency_eV": 5.4, "highest_plasma_frequency_eV": 5.44, "resistivity_times_mean_free_path_along_best_axis_1e-16_ohm_m2": 10.0, "resistivity_times_mean_free_path_along_worst_axis_1e-16_ohm_m2": 10.0, "spin_polarisation_of_current_percent": -15}, "ground_state": {"method": "r²SCAN", "program": "dft", "energy_above_hull_meV_per_atom": 153, "magnetic_order": "ferromagnetic", "kind_of_order_is_decided_in_this_method": false}, "notes_on_the_results": {"notes": ["The plasma frequency is 5.44 eV in the ab plane and 5.40 along c, with a root mean square of 5.42.", "The mean plasma frequency is 3.53 eV for the majority spin and 4.12 eV for the minority spin, which add in squares. In these sums the two spins have 0.14 and 0.39 states per eV and atom, with root-mean-square velocities of 7.19 and 5.00 × 10⁵ m/s. With one relaxation time, the current's spin polarisation is 15%, in favour of the minority spin.", "The remaining notes are on the crystal's structure and ground state.", "Another structure of this formula, one built by analogy with a form of ZrTaTc₂, in space group I4/mmm, lies 6 meV per atom below the crystal.", "The magnetic order is undecided, since the lowest states are too close to rank with confidence."]}, "run_times": {"this_property": ["r²SCAN single point with band energies, 3 runs (4 atoms, 3,388 k-points, spin-polarised): from 10 s (bands at 312 k-points) to 12 s (bands at 320 k-points) on 16 vCPUs (AMD EPYC), summing to 34 s.", "BoltzTraP2, band interpolation and Boltzmann transport, 2 runs (4 atoms): 13 s (12 bands, 126 irreducible k-points) and 15 s (11 bands, 312 irreducible k-points) on 4 vCPUs (AMD EPYC).", "Together these used 11 vCPU-minutes."]}}